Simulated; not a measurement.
{"formula": "Ba3AlO5", "space_group": "I4/mcm", "property": "magnetic moments under pressure", "method": {"name": "r²SCAN, from cells of slightly less and more volume with the shape and atoms relaxed, at 0 K", "program": "dft", "known_error": "In our tests of r²SCAN on three strongly magnetic metals, the net moment's fall with pressure was within 12% of the measured one in two of them, but three times too small in YFe₂, and in 29 crystals whose d ln m/d ln V was 1 or more, another meta-GGA found no magnetic order in half, and typically differed by a factor of two in the rest."}, "notes": ["The remaining notes are on the crystal's structure and ground state.", "Without a U, r²SCAN can turn an insulating oxide or halide with moments into a metal.", "r²SCAN can give a metal moments that are too large, or that the real one lacks, and can choose the wrong order."], "caution": "Some of these results are doubtful; see the notes after them.", "values": {"log_moment_slope_with_log_volume": 0.26, "hydrostatic_bulk_modulus_GPa": 77.5}, "structure": {"cell": {"a": 7.229, "c": 11.661}, "sites": [["Ba", "4a", 0, 0, 0.25], ["Ba", "8h", 0.177, 0.677, 0], ["Al", "4b", 0, 0.5, 0.25], ["O", "4c", 0, 0, 0], ["O", "16l", 0.1345, 0.6345, 0.3449]], "relaxed_in": "r²SCAN", "starting_structure": "a calculated one from the Alexandria database"}, "ground_state": {"method": "r²SCAN", "program": "dft", "energy_above_hull_meV_per_atom": 55, "magnetic_order": "ferromagnetic"}, "notes_on_the_results": {"notes": ["With 2% less and more volume (steps of 0.02 in ln V), and the shape and atoms relaxed, in the same magnetic order, the pressure changes by +1.62 and −1.48 GPa, which is a bulk modulus of 77.5 GPa. Each 1% of volume changes a by 0.39% and c by 0.22%.", "The integral of the spin density's size, which is 0.13 μB per atom, changes by −0.52% when squeezed and by +0.52% when stretched, so d ln m/d ln V is 0.26. The net moment doesn't change.", "Its elastic constants didn't settle whether the structure is mechanically stable, and these results are for it with its symmetry kept."]}, "run_times": {"this_property": ["r²SCAN relaxation in a fixed cell, 5 runs (18 atoms, 7×7×7 k-mesh, spin-polarised): from 46 s (3 steps) to 74 s (1 step) on 16 vCPUs (AMD EPYC), summing to 5.5 min."]}}